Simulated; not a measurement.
{"formula": "Au2PdSn", "space_group": "P4/mmm", "property": "orbital make-up of the electronic states", "method": {"name": "r²SCAN, with Löwdin's projections of the states", "program": "our DFT code", "known_error": "In our tests on 61 crystals, our DFT code and VASP agreed within 0.05 eV on a centre and 1 point on a share nine times in ten, but another choice of orbitals often changes a share by 10 to 60% of itself, and typically moves a centre by 0.1 eV, or by 0.3 for an early metal's d and 0.7 for a metal's p."}, "notes": ["Our DFT code projects the states on free atoms' orbitals, made orthogonal by Löwdin's method, and our own script averages over energy, so counts and shares are approximate.", "A shell's centre is the mean energy of the middle 80% of its filled states, over all its element's atoms, and its marks are the means around their 10% and 90% points. Its count includes its share of the bonds, so a formally empty shell has one too.", "Energies are from the Fermi level, and states are counted down to −12 eV, or −17 for Sn 5s and Sn 5p. A shell may have gaps between its marks, so its centre is a mean and needn't be a level. Weight in a distant band can pull a mark far out, and the centre too.", "Densities of states are of both spins, and are converged to about 5%, except beside narrow peaks and in dips. Those at the Fermi level are averaged over about 0.1 eV, so beside a steep edge they take in its tail.", "The rest of the states lies in shells that aren't named, such as most elements' outer s, or in no orbital, as between the atoms. Most metals' empty p shells aren't projected on, so their neighbours' counts and shares take in part of that weight.", "These states are calculated without spin–orbit coupling, which would split Au 5d and Sn 5p."], "structure": {"cell": {"a": 4.078, "c": 4.289}, "sites": [["Au", "2e", 0, 0.5, 0.5], ["Pd", "1a", 0, 0, 0], ["Sn", "1c", 0.5, 0.5, 0]], "relaxed_in": "r²SCAN", "starting_structure": "a calculated one from the Alexandria database"}, "values": {"filled_shells": {"Au 5d": {"electrons_per_atom": 9.7, "centre_eV": -4.78, "lower_mark_eV": -6.4, "upper_mark_eV": -2.6}, "Pd 4d": {"electrons_per_atom": 9.4, "centre_eV": -2.83, "lower_mark_eV": -5.3, "upper_mark_eV": -1.5}, "Sn 5s": {"electrons_per_atom": 1.5, "centre_eV": -7.8, "lower_mark_eV": -10.2, "upper_mark_eV": -1.8}, "Sn 5p": {"electrons_per_atom": 2.8, "centre_eV": -4.28, "lower_mark_eV": -7.2, "upper_mark_eV": -0.4}}, "states_at_the_fermi_level_per_eV_per_atom": 0.42, "mean_states_per_eV_per_atom_in_ranges_from_the_fermi_level": {"−1.5 to 0 eV": 0.36, "−0.3 to 0 eV": 0.46, "0 to 0.3 eV": 0.41, "0 to 1.5 eV": 0.33}, "shares_at_the_fermi_level_percent": {"Sn 5p": 33, "Pd 4d": 22, "Au 5d": 14, "Sn 5s": 9, "the rest": 21}, "states_at_the_fermi_level_per_eV_per_atom_of_its_element": {"Au 5d": 0.12, "Pd 4d": 0.37, "Sn 5s": 0.15, "Sn 5p": 0.56}}, "ground_state": {"method": "r²SCAN", "program": "our DFT code", "energy_above_hull_meV_per_atom": 101, "magnetic_order": "none"}, "notes_on_the_results": {"notes": ["Within 1.5 eV of the Fermi level the density of states, per eV and atom and averaged over about 0.1 eV, is highest (0.71) at −0.45 eV. It stays above half of that from −0.72 to +0.42 eV. Within 1.5 eV of the Fermi level it is lowest (0.079) at −1.20 eV."]}, "run_times": {"this_property": ["Our DFT code, r²SCAN single point with density of states (4 atoms, 648 k-points, 3,840-point k-mesh for the density of states): 26 s on 4 vCPUs (Intel Xeon)."]}}